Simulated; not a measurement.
{"formula": "V3OF11", "space_group": "P1", "property": "effective masses", "method": {"name": "r²SCAN+U+rVV10 without spin–orbit coupling or phonons, as the bare bands' conductivity masses, averaged over each edge's carriers at 300 K", "program": "The DFT code and BoltzTraP2 26.3.1"}, "notes": ["A carrier's mass is the harmonic mean over directions.", "The distance to the next band is the least at one k-point, among the states within 0.1 eV of the edge.", "A density-of-states mass is that of one band with both spins which would hold as many carriers.", "The moments are held in their order, which a real crystal may have lost at 300 K. Another order, even of nearly the same energy, can halve or double a heavy mass.", "Values are capped at 50 mₑ. A heavier mass is only rough, and the interpolation's noise can make it far too light.", "These masses can depend strongly on the U, and with the same U two codes differed by a quarter in one of our tests. Real carriers in such a crystal may hop as small polarons, which are left out.", "Coordinates of k are in the reciprocal axes of the conventional cell.", "The remaining notes are on the crystal's structure and ground state.", "In our tests on five chlorides and bromides, the gap in r²SCAN with a U was up to 1.5 eV too narrow. We have tested no fluoride, whose gap may be several eV too narrow.", "r²SCAN+U+rVV10 can choose the wrong magnetic order, or give one to a crystal that really has none.", "A U can give moments to a compound with one d electron that really has none, as it does the metal SrVO₃, and VO₂, whose ions really pair."], "caution": "Some of these results are doubtful; see the notes after them.", "structure": {"cell": {"a": 4.955, "b": 5.343, "c": 13.874, "alpha": 81.54, "beta": 89.98, "gamma": 89.99}, "sites": [["V", "1a", 0, 0, 0], ["V", "1a", 0.0216, 0.6921, 0.6685], ["V", "1a", 0.0545, 0.3033, 0.3395], ["V", "1a", 0.4862, 0.4706, 0.0063], ["V", "1a", 0.5218, 0.1922, 0.6685], ["V", "1a", 0.5409, 0.8325, 0.3332], ["O", "1a", 0.2216, 0.0464, 0.3691], ["O", "1a", 0.3192, 0.2137, 0.036], ["F", "1a", 0.1434, 0.0523, 0.8852], ["F", "1a", 0.1428, 0.3886, 0.2183], ["F", "1a", 0.1426, 0.7131, 0.5506], ["F", "1a", 0.2113, 0.3772, 0.7029], ["F", "1a", 0.2021, 0.694, 0.0353], ["F", "1a", 0.3385, 0.5267, 0.3687], ["F", "1a", 0.3323, 0.8775, 0.7025], ["F", "1a", 0.4001, 0.2152, 0.5507], ["F", "1a", 0.3987, 0.8848, 0.2183], ["F", "1a", 0.3989, 0.5552, 0.8849], ["F", "1a", 0.6438, 0.1727, 0.786], ["F", "1a", 0.6387, 0.8377, 0.4526], ["F", "1a", 0.6403, 0.5115, 0.1153], ["F", "1a", 0.7115, 0.5076, 0.6339], ["F", "1a", 0.7043, 0.8299, 0.9664], ["F", "1a", 0.736, 0.1565, 0.2998], ["F", "1a", 0.8051, 0.3238, 0.9668], ["F", "1a", 0.8364, 0.662, 0.2995], ["F", "1a", 0.8321, 0.0077, 0.6337], ["F", "1a", 0.8996, 0.3441, 0.4484], ["F", "1a", 0.9009, 0.6718, 0.7861], ["F", "1a", 0.9029, 1.0051, 0.1194]], "relaxed_in": "r²SCAN+U+rVV10 (U = 1 eV on V)", "starting_structure": "a calculated one from the Materials Project"}, "values": {"electron_mass_mₑ": 23, "electron_masses_by_direction_mₑ": {"at 3° from [110]": 9.2, "at 7° from [1−10]": 45, "normal to the ab plane": "over 50"}, "electron_mass_within_layers_mₑ": 15, "electron_density_of_states_mass_mₑ": 10, "effective_density_of_conduction_states_at_300_K_per_cm3": 8e+20, "conduction_bottom_at": "Γ", "distance_to_the_next_conduction_band_of_its_spin_eV": 0.01, "distance_to_the_conduction_bottom_of_the_other_spin_eV": 0.09, "hole_mass_mₑ": 8.4, "hole_masses_by_direction_mₑ": {"at 4° from b": 3.1, "at 4° from the normal to the bc plane": 27, "normal to the ab plane": "over 50"}, "hole_mass_within_layers_mₑ": 5.6, "hole_density_of_states_mass_mₑ": 7.8, "effective_density_of_valence_states_at_300_K_per_cm3": 5.5e+20, "valence_top_at": "near k = (0.24, 0.44, 0.41)", "distance_to_the_next_valence_band_of_its_spin_eV": 0.0, "distance_to_the_valence_top_of_the_other_spin_eV": 0.22}, "ground_state": {"method": "r²SCAN+U+rVV10", "program": "dft", "energy_above_hull_meV_per_atom": 13, "magnetic_order": "ferrimagnetic", "kind_of_order_is_decided_in_this_method": false}, "notes_on_the_results": {"notes": ["Electrons, whose edge lies at Γ: 9.20 mₑ at 3° from [110], 44.8 at 7° from [1−10] and 730 normal to the ab plane, with a harmonic mean of 22.7. Within the layers the mass runs from 9.20 mₑ at 3° from [110] to 44.8 at 7° from [1−10], with a harmonic mean of 15.3. Their density-of-states mass, that of one band with both spins which would hold as many carriers as all their valleys do, is 10.1 mₑ. At the edge's own wavevector, the next band of its spin lies 0.06 eV higher. Among the states within 0.1 eV of the edge, that vertical distance falls to about 0.01 eV. The other spin's edge lies about 0.09 eV higher.", "Holes, whose edge lies at a point near k = (0.24, 0.44, 0.41): 3.13 mₑ at 4° from b, 26.9 at 4° from the normal to the bc plane and over 28000 normal to the ab plane, with a harmonic mean of 8.41. Within the layers the mass runs from 3.13 mₑ at 4° from b to 26.9 at 4° from the normal to the bc plane, with a harmonic mean of 5.61. Their density-of-states mass, that of one band with both spins which would hold as many carriers as all their valleys do, is 7.85 mₑ. At the edge's own wavevector, the next band of its spin lies 0.07 eV lower. Among the states within 0.1 eV of the edge, that vertical distance falls to zero. The other spin's edge lies about 0.22 eV lower.", "The gap of these bands, 1.78 eV, is well under HSE06's, 3.51, but HSE06 can overstate the gaps of such compounds, so either may be the nearer.", "The remaining notes are on the crystal's structure and ground state.", "Another structure of this formula, one from the Materials Project in space group Pc, lies 7 meV per atom below the crystal.", "The magnetic order is undecided, since the lowest states are too close to rank with confidence."], "on_the_method": {"known_error": "We have no test on magnets or on bands as narrow as its electrons' and holes', whose masses depend strongly on the functional and the U, and whose real carriers often hop as small polarons."}}, "run_times": {"this_property": ["r²SCAN+U+rVV10 single point with band energies, 5 runs (30 atoms, 112 k-points, spin-polarised): from 1.8 min (bands at 1 k-point) to 3.3 min (bands at 320 k-points) on 16 vCPUs, summing to 12 min.", "BoltzTraP2, band interpolation and Boltzmann transport (30 atoms, 18 bands, 327 irreducible k-points): 6 s on 4 vCPUs (AMD EPYC).", "Together these used 3.2 vCPU-hours."]}}